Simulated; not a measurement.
{"step": "SiH2F2* → SiH2F* + F*", "face": "NiSi₂(111)", "about": "Part of a network of reactions for the thermal atomic layer deposition of NiSi2 on itself. The slab was cut from the crystal at rev-vdW-DF2's lattice (a = 5.437 Å), and is 10.9 Å thick, with its lowest 50% of atoms held and Si outermost. In rev-vdW-DF2 it had the lowest surface energy of 18 endings of 9 low-index faces that aren't polar, each in its smallest cell, at chemical potentials midway between those of the film's equilibria with its two neighbouring solids. In rev-vdW-DF2's tests of this slab with Cl, CO and an adatom, a finer k-mesh than the energies' moved an energy of adsorption by up to 0.02 eV (2.5%), a wider cell (where the site was the same) by 0.009 eV (1.1%), and more held layers by 0.01 eV (1.2%), where the percentages are of those energies' mean size.", "method": "Plane-wave PAW DFT in our DFT code. rev-vdW-DF2 made the structures and vibrations, from starts that learned potentials proposed, and r²SCAN+rVV10, optB88-vdW and RPBE are single points on those structures. optB88-vdW is close kin to rev-vdW-DF2, so their agreement shows little, and RPBE has no dispersion, so it binds large fragments too weakly. A star marks what is adsorbed. Each fragment is alone in its cell on a clean face, where a film that grows is crowded and rough. Energies are electronic, with no zero-point energy unless they say so. The slab is Ni36Si72, with its lowest 54 atoms held, in a cell of 1.15 nm² by 30 Å, with a dipole correction. Its k-mesh is 2×2 shifted for structures and 3×3 shifted for energies, which are extrapolated from a Gaussian smearing of 0.2 eV. Each energy had a search for lower electronic states. rev-vdW-DF2's also tested for a magnet, and the other methods have spin only where it found one. Wavenumbers are with the slab held still, so by the reduced mass the stretch of a bond to one of its atoms is too low, by up to about half where that atom is much the lighter. Reactants and products are each at their lowest found, and apart, from runs that aren't among those timed here. For a metal complex that any cycle doses, a whole silane, H2, O2, O3 and N2O, that is only among the forms in which it lands from the gas. Free molecules and solids were relaxed in rev-vdW-DF2 too, in cells and meshes of their own, and each method has one cutoff for them and the slab. Atoms count as bonded within 1.22 times the sum of their covalent radii plus 0.1 Å, and hollows of different stacking aren't told apart.", "search": "The learned potential PET-MAD began 18 scans and 40 guesses with the bonds half made, and refined the lowest, which it also tried at 24 other places. Another learned potential climbed from 32 copies of the lowest tops. DFT tried 3 of the lowest paths, and a lower one may exist. Moves between sites and conformers are taken to be faster than the step. One calculator jumped between all these structures, which is the likely cause of any warning on its trajectory's energy.", "known_errors": ["Against 15 barriers of small molecules on Ru, Rh, Ir and NiAl, derived from measurements (three are those of functionals that match molecular beams, one of them RPBE), the mean absolute error was 0.41 eV (46% of the mean size) in rev-vdW-DF2, 0.50 (55%) in r²SCAN+rVV10, 0.35 (39%) in optB88-vdW and 0.16 (18%) in RPBE. On average rev-vdW-DF2 put the 7 from the gas 0.56 eV (77%) too low, the 5 splittings on the surface 0.29 eV (31%) too low and the 3 recombinations 0.28 eV (22%) too high. In rev-vdW-DF2, 29 differences between them of over 0.2 eV (0.87 on average) were 58% off, and 86% had the right sign. So rev-vdW-DF2 missed our pass mark (0.2 eV and 25%, with differences under 50% off and 85% right in sign). RPBE met it. Trends between faces are barely tested. No measured case had a halogen, a precursor or a large ligand, or was on Mo or a silicide.", "A random 162 steps were searched again on PET-MAD alone, about three times as hard and from another seed. In rev-vdW-DF2 its top was over 0.1 eV lower (about 14% of a typical barrier) in 24, and that much higher in 11. Only 10 of the lower ones were converged saddles that lead to the products, and those were at most 0.5 eV lower.", "As a test of the program alone, VASP made r²SCAN+rVV10 single points on the same structures for 1099 steps of smaller fragments without spin. Its barriers differed from our DFT code's by a mean 0.004 eV (0.6% of their mean size), and by at most 0.03."], "outcome": "The top is a saddle that was converged on DFT's forces, with a negative curvature along its mode. DFT relaxations from its two sides gave the structures before and after it. Those could stop at 0.05 eV/Å, so either may be a shelf and no true minimum.", "top_above_the_reactants_eV": {"rev-vdW-DF2": 0.92, "r²SCAN+rVV10": 0.97, "optB88-vdW": 0.96, "RPBE": 1.19, "range": "0.27 eV, 27% of their mean size (0.05 eV without RPBE)"}, "top_above_the_free_molecule_eV": {"rev-vdW-DF2": 0.71, "r²SCAN+rVV10": 0.73, "optB88-vdW": 0.68, "RPBE": 1.28, "range": "0.60 eV, 71% of their mean size (0.05 eV without RPBE)", "signs": "agree"}, "reaction_energy_eV": {"rev-vdW-DF2": -0.57, "r²SCAN+rVV10": -0.72, "optB88-vdW": -0.57, "RPBE": -0.45, "range": "0.27 eV, 47% of their mean size (0.15 eV without RPBE)", "signs": "agree"}, "rates": {"about": "By transition-state theory, at kT/h over the highest in free energy of the top and the two sides, with no tunnelling, diffusion or count of equivalent paths. Where two fragments meet, a constant is per site, and is to be multiplied by both coverages. The adsorbate's atoms vibrate harmonically on a rigid slab, with imaginary modes and those under 50 cm⁻¹ raised to that, which understates the entropy of what is loosely bound.", "°C": [200, 300, 400], "forward": {"rev-vdW-DF2_zero_point_change_to_the_top_eV": -0.05, "rev-vdW-DF2_prefactor_over_the_top_at_300_°C_per_s": "2.4e+11", "log10_rate_constant_per_s": {"rev-vdW-DF2": [2.0, 3.7, 4.8], "r²SCAN+rVV10": [1.6, 3.3, 4.5], "optB88-vdW": [1.6, 3.3, 4.6], "RPBE": [-0.8, 1.3, 2.8], "range": [2.8, 2.4, 2.0], "range_without_RPBE": [0.4, 0.4, 0.3]}}, "backward": {"rev-vdW-DF2_zero_point_change_to_the_top_eV": -0.01, "rev-vdW-DF2_prefactor_over_the_top_at_300_°C_per_s": "2.2e+12", "log10_rate_constant_per_s": {"rev-vdW-DF2": [-3.5, -0.7, 1.3], "r²SCAN+rVV10": [-5.5, -2.4, -0.2], "optB88-vdW": [-3.8, -1.0, 1.0], "RPBE": [-5.0, -2.0, 0.2], "range": [2.0, 1.7, 1.5], "range_without_RPBE": [2.0, 1.7, 1.5]}}, "from_the_gas": {"about": "Of an ideal gas that is trapped at every collision, and then either leaves or takes this step, on 15 sites a nm².", "collisions_per_site_and_s_at_10_Pa": [9800.0, 8900.0, 8200.0], "log10_chance_per_collision": {"rev-vdW-DF2": [-11.2, -9.8, -8.7], "r²SCAN+rVV10": [-11.5, -10.0, -8.9], "optB88-vdW": [-11.0, -9.6, -8.6], "RPBE": [-17.3, -14.8, -13.0], "range": [6.3, 5.2, 4.4], "range_without_RPBE": [0.5, 0.4, 0.3]}}}, "in_rev-vdW-DF2": {"apart": {"SiH2F2*": "no bond to the slab", "F*": "F to 1 Si", "SiH2F*": "Si to 1 Si"}, "along_the_path": {"before": {"eV_against_the_top_on_the_structures_mesh": -0.89, "parting_F1–Si2_Å": 1.6, "bonded": "no bond to the slab"}, "top": {"eV_against_the_top_on_the_structures_mesh": 0.0, "parting_F1–Si2_Å": 1.82, "bonded": "F to 1 Si; Si to 1 Si"}, "after": {"eV_against_the_top_on_the_structures_mesh": -1.44, "parting_F1–Si2_Å": 3.88, "bonded": "F to 1 Si; Si to 1 Si"}}, "at_the_top": {"bonds_to_the_slab_Å": {"F1–Si(s)": [2.01], "Si2–Si(s)": [2.69]}, "own_bonds_Å": {"F1–Si2": 1.82, "Si2–H3": 1.48, "Si2–H4": 1.51, "Si2–F5": 1.63}, "bader_charge_e": -0.38, "bader_charges_e": {"F1": -0.89, "Si2": 2.64, "H3": -0.64, "H4": -0.64, "F5": -0.86}, "work_function_eV": {"clean": 4.74, "with_it": 5.09}, "largest_move_of_a_slab_atom_Å": 0.13, "wavenumbers_cm-1": "186i 50 63 71 162 207 336 350 556 738 767 867 892 1988 2193", "structure_Å": "F1 0.00 0.00 1.73; Si2 1.57 0.75 2.27; H3 0.95 1.70 3.23; H4 3.00 1.12 1.94; F5 1.91 -0.64 3.04; Si(s) -0.48 -0.93 0.01; Si(s) 1.39 2.28 0.06"}}, "notes": ["SiH2F2* is taken as it lands from the gas, with no full bond from its Si to the slab. A form with one may be much lower, and may be the one in which it lands on another face."], "run_times": ["a search for a fragment's poses with the learned potential PET-MAD (113 atoms): 607 s on 16 vCPUs (AMD EPYC).", "a search for a step's saddles with the learned potential PET-MAD (113 atoms): 3,470 s on 16 vCPUs (AMD EPYC).", "rev-vdW-DF2 search for a saddle and its ends in our DFT code, with the learned potential PET-MAD choosing the steps, 2 runs (113 atoms): 1,116 to 1,824 s each on 16 vCPUs (AMD EPYC, Intel Xeon).", "rev-vdW-DF2 relaxation of a slab in our DFT code (108 atoms): 33 s on 16 vCPUs (AMD EPYC).", "rev-vdW-DF2 single point on a slab in our DFT code, with a search for lower electronic states, 3 runs (108 to 113 atoms): 26 to 335 s each on 16 vCPUs (AMD EPYC).", "r²SCAN+rVV10 single point on a slab in our DFT code, with a search for lower electronic states, 2 runs (108 to 113 atoms): 154 to 354 s each on 16 vCPUs (AMD EPYC, Intel Xeon).", "optB88-vdW single point on a slab in our DFT code, with a search for lower electronic states, 2 runs (108 to 113 atoms): 47 to 149 s each on 16 vCPUs (AMD EPYC, Intel Xeon).", "RPBE single point on a slab in our DFT code, with a search for lower electronic states, 2 runs (108 to 113 atoms): 34 to 45 s each on 16 vCPUs (AMD EPYC).", "searches for saddles and their ends with a learned potential, and not DFT (113 atoms): 12 s on one shared H100.", "rev-vdW-DF2 force constants of an adsorbate by finite differences in our DFT code (113 atoms): 428 s on 16 vCPUs (AMD EPYC)."]}